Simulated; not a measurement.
{"formula": "Zn2TeSe", "space_group": "P-4m2", "property": "point defect", "of": {"defect": "Se on Te's site"}, "method": {"name": "HSE06 supercell at one k-point, with the atoms held where r²SCAN+rVV10 left them after a search in PBEsol, and corrected for its size", "program": "VASP 6.6.1, with our DFT code for the band gap and the permittivities, and pydefect 0.10.1 for the correction", "known_error": "This sort of defect wasn't checked systematically, but donors' levels deeper than 0.1 eV were 0.3 eV from measured ones on average, and anion vacancies' 0.5 eV."}, "notes": ["Charges from +2 to −2 were calculated, in a supercell of 48 atoms whose images lie 11.0 Å apart. There, at one mean-value k-point, away from Γ, VASP relaxed eleven defect structures with PBEsol, and then, with r²SCAN+rVV10, the best at each charge that the defect held. A relaxation stops, often at its first step in the second functional, once it is predicted to gain under 4 meV more in the first or 8 meV in the second, and that gain is counted. One that runs out of steps may have up to 50 meV left. The size correction (after Kumagai and Oba) uses a static permittivity of 9.9 to 10.1 by axis.", "An electron that might trap itself beside it wasn't sought. Only the nearest neighbours are listed, so longer bonds may be left out.", "The remaining notes are on the crystal's structure and ground state.", "The gap in r²SCAN+rVV10 is typically 20 to 30% too narrow, by our tests.", "With spin–orbit coupling a gap in r²SCAN+rVV10 is usually too narrow, so it needn't be nearer the real one than the gap without."], "caution": "The crystal's structure or ground state is in some doubt; see the notes after the results.", "structure": {"cell": {"a": 4.152, "c": 5.847}, "sites": [["Zn", "2g", 0, 0.5, 0.2686], ["Te", "1a", 0, 0, 0], ["Se", "1c", 0.5, 0.5, 0.5]], "relaxed_in": "r²SCAN+rVV10", "starting_structure": "an ordered model of a disordered alloy, made by putting other elements into a structure from the Materials Project or the Crystallography Open Database and relaxing it with the learned potential PET-OMat"}, "values": {"host_band_gap_eV": 1.99, "stable_charges": [0], "transition_levels": []}, "ground_state": {"method": "r²SCAN+rVV10", "program": "our DFT code", "energy_above_hull_meV_per_atom": 25, "magnetic_order": "none"}, "repeats": [{"of": "the study of a defect in HSE06", "report": ["Our DFT code repeated one HSE06 run for each charge that counts, on the structure that was picked from VASP's runs, with its own PAW files. Counting from the valence-band top, it has no level in the gap. VASP's values are in brackets. The gap, the step from the supercell's k-point to the true valence-band top and the permittivity weren't repeated. Our DFT code's orbitals weren't examined, so VASP's runs decide which states count.", "VASP finds no donor level, and the states that our DFT code repeated give none. VASP finds no acceptor level, and the states that our DFT code repeated give none."], "run_times": {"this_calculation": ["Our DFT code, HSE06 single point, 2 runs (48 atoms, 1 k-point): 69 to 70 s each on 16 vCPUs (AMD EPYC).", "Our DFT code, r²SCAN+rVV10 single point with band energies (4 atoms, 245 k-points, bands at 26 k-points): 8 s on 4 vCPUs (AMD EPYC).", "Together these used 38 vCPU-minutes."]}}], "notes_on_the_results": {"notes": ["VASP then ran HSE06 on one of the defect's structures and on the perfect cell, with the atoms held. Those are the states that were stable in r²SCAN or might become so, and the hybrid hasn't tested any other charge. The valence-band top is the perfect cell's highest level, moved by r²SCAN's step from its k-point to the true top, and the gap of 2.0 eV is HSE06's by our DFT code. These values leave out spin–orbit coupling, which narrows the ground state's gap by 0.23 eV.", "The defect is neutral at every Fermi level, with no level found in the gap. No positive state was found to be stable in the gap. No negative state was found to be stable in the gap.", "Counting from the valence-band top, the study from r²SCAN+rVV10's energies, in the same gap, has no level in the gap.", "At a charge of 0, it has 4 Zn at 2.47 Å, where Te had 4 Zn at 2.60 Å.", "The remaining notes are on the crystal's structure and ground state.", "Another structure of this formula, one from Alexandria in space group I-42d, lies 11 meV per atom below the crystal."]}, "run_times": {"this_property": ["Our DFT code, r²SCAN single point, 2 runs (4 atoms): 8 s (96 k-points) and 14 s (392 k-points) on 4 vCPUs (Intel Xeon).", "Our DFT code, r²SCAN single point with band energies, 3 runs (4 atoms): from 7 s (96 k-points, bands at 3 k-points) to 19 s (96 k-points, bands at 78 k-points) on 4 vCPUs (Intel Xeon), summing to 35 s.", "Our DFT code, HSE06 single point with band energies (4 atoms, 108 k-points, bands at 1 k-point): 13 s on 16 vCPUs (AMD EPYC).", "Our DFT code, r²SCAN DFPT Γ-point phonons, permittivity and Born charges with their ground state (4 atoms, 150 k-points, 968-point k-mesh for the density and further k-points of its own for the field's response): 1.9 min on 4 vCPUs (Intel Xeon).", "pydefect, finite-size charge corrections, 10 runs: 2 to 4 s each on 4 vCPUs (Intel Xeon), summing to 24 s.", "Its runs, timed or not, include those on the perfect crystal, and the semilocal search for the defect's structures."]}}